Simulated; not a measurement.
{"step": "CH3O* → CH3* + O*", "face": "tetragonal WSi₂(112)", "about": "Part of a network of reactions for the thermal atomic layer deposition of WSi2 on itself. The slab was cut from the crystal at rev-vdW-DF2's lattice (a = 3.226, c = 7.858 Å), and is 8.4 Å thick, with its lowest 57% of atoms held and Si outermost. In rev-vdW-DF2 it had the lowest surface energy of 19 endings of 9 low-index faces that aren't polar, each in its smallest cell, at chemical potentials midway between those of the film's equilibria with its two neighbouring solids. In rev-vdW-DF2's tests of this slab with Cl, CO and an adatom, a finer k-mesh than the energies' moved an energy of adsorption by up to 0.005 eV (0.3%), a wider cell (where the site was the same) by 0.04 eV (2.4%), and more held layers by 0.09 eV (5.5%), where the percentages are of those energies' mean size. Its outer atoms shift off their symmetric places, in patterns that lie within 0.02 eV a cell of one another. The film is taken to be this form of the crystal, though it may grow in another, or be amorphous.", "method": "Plane-wave PAW DFT in our DFT code. rev-vdW-DF2 made the structures and vibrations, from starts that learned potentials proposed, and r²SCAN+rVV10, optB88-vdW and RPBE are single points on those structures. optB88-vdW is close kin to rev-vdW-DF2, so their agreement shows little, and RPBE has no dispersion, so it binds large fragments too weakly. A star marks what is adsorbed. Each fragment is alone in its cell on a clean face, where a film that grows is crowded and rough. Energies are electronic, with no zero-point energy unless they say so. The slab is W24Si60, with its lowest 48 atoms held, in a cell of 1.24 nm² by 25 Å, with a dipole correction. Its k-mesh is 2×2 shifted for structures and 3×3 for energies, which are extrapolated from a Gaussian smearing of 0.2 eV. Each energy had a search for lower electronic states. rev-vdW-DF2's also tested for a magnet, and the other methods have spin only where it found one. Wavenumbers are with the slab held still, so by the reduced mass the stretch of a bond to one of its atoms is too low, by up to about half where that atom is much the lighter. Reactants and products are each at their lowest found, and apart, from runs that aren't among those timed here. Atoms count as bonded within 1.22 times the sum of their covalent radii plus 0.1 Å, and hollows of different stacking aren't told apart.", "search": "The learned potential PET-MAD began 18 scans and 40 guesses with the bonds half made, and refined the lowest, which it also tried at 24 other places. Another learned potential climbed from 32 copies of the lowest tops. DFT tried 4 of the lowest paths, and a lower one may exist. Moves between sites and conformers are taken to be faster than the step. One calculator jumped between all these structures, which is the likely cause of any warning on its trajectory's energy.", "known_errors": ["Against 15 barriers of small molecules on Ru, Rh, Ir and NiAl, derived from measurements (three are those of functionals that match molecular beams, one of them RPBE), the mean absolute error was 0.41 eV (46% of the mean size) in rev-vdW-DF2, 0.50 (55%) in r²SCAN+rVV10, 0.35 (39%) in optB88-vdW and 0.16 (18%) in RPBE. On average rev-vdW-DF2 put the 7 from the gas 0.56 eV (77%) too low, the 5 splittings on the surface 0.29 eV (31%) too low and the 3 recombinations 0.28 eV (22%) too high. In rev-vdW-DF2, 29 differences between them of over 0.2 eV (0.87 on average) were 58% off, and 86% had the right sign. So rev-vdW-DF2 missed our pass mark (0.2 eV and 25%, with differences under 50% off and 85% right in sign). RPBE met it. Trends between faces are barely tested. No measured case had a halogen, a precursor or a large ligand, or was on Mo or a silicide.", "A random 162 steps were searched again on PET-MAD alone, about three times as hard and from another seed. In rev-vdW-DF2 its top was over 0.1 eV lower (about 14% of a typical barrier) in 24, and that much higher in 11. Only 10 of the lower ones were converged saddles that lead to the products, and those were at most 0.5 eV lower.", "As a test of the program alone, VASP made r²SCAN+rVV10 single points on the same structures for 1099 steps of smaller fragments without spin. Its barriers differed from our DFT code's by a mean 0.004 eV (0.6% of their mean size), and by at most 0.03."], "outcome": "The top is a saddle that was converged on DFT's forces, with a negative curvature along its mode. DFT relaxations from its two sides gave the structures before and after it. Those could stop at 0.05 eV/Å, so either may be a shelf and no true minimum.", "top_above_the_reactants_eV": {"rev-vdW-DF2": 2.0, "r²SCAN+rVV10": 1.97, "optB88-vdW": 1.93, "RPBE": 2.13, "range": "0.20 eV, 10% of their mean size (0.07 eV without RPBE)"}, "reaction_energy_eV": {"rev-vdW-DF2": -1.0, "r²SCAN+rVV10": -1.18, "optB88-vdW": -1.03, "RPBE": -0.87, "range": "0.31 eV, 30% of their mean size (0.18 eV without RPBE)", "signs": "agree"}, "rates": {"about": "By transition-state theory, at kT/h over the highest in free energy of the top and the two sides, with no tunnelling, diffusion or count of equivalent paths. Where two fragments meet, a constant is per site, and is to be multiplied by both coverages. The adsorbate's atoms vibrate harmonically on a rigid slab, with imaginary modes and those under 50 cm⁻¹ raised to that, which understates the entropy of what is loosely bound.", "°C": [200, 300, 400], "forward": {"rev-vdW-DF2_zero_point_change_to_the_top_eV": -0.16, "rev-vdW-DF2_prefactor_over_the_top_at_300_°C_per_s": "1.7e+13", "log10_rate_constant_per_s": {"rev-vdW-DF2": [-6.5, -3.0, -0.4], "r²SCAN+rVV10": [-6.3, -2.8, -0.3], "optB88-vdW": [-5.8, -2.4, 0.0], "RPBE": [-7.9, -4.1, -1.4], "range": [2.1, 1.7, 1.4], "range_without_RPBE": [0.7, 0.6, 0.4]}}, "backward": {"rev-vdW-DF2_zero_point_change_to_the_top_eV": -0.09, "rev-vdW-DF2_prefactor_over_the_top_at_300_°C_per_s": "6.2e+13", "log10_rate_constant_per_s": {"rev-vdW-DF2": [-17.3, -11.8, -7.9], "r²SCAN+rVV10": [-19.0, -13.2, -9.1], "optB88-vdW": [-17.0, -11.6, -7.7], "RPBE": [-17.4, -11.9, -8.0], "range": [2.0, 1.6, 1.4], "range_without_RPBE": [2.0, 1.6, 1.4]}}}, "in_rev-vdW-DF2": {"apart": {"CH3O*": "O to 1 Si", "CH3*": "C to 1 Si", "O*": "O to 2 Si"}, "along_the_path": {"before": {"eV_against_the_top_on_the_structures_mesh": -1.16, "parting_C1–O5_Å": 1.46, "bonded": "O to 2 Si"}, "top": {"eV_against_the_top_on_the_structures_mesh": 0.0, "parting_C1–O5_Å": 2.25, "bonded": "O to 2 Si"}, "after": {"eV_against_the_top_on_the_structures_mesh": -2.25, "parting_C1–O5_Å": 3.18, "bonded": "C to 1 Si; O to 2 Si"}}, "at_the_top": {"bonds_to_the_slab_Å": {"O5–Si(s)": [1.74, 1.76]}, "own_bonds_Å": {"C1–H2": 1.09, "C1–H3": 1.09, "C1–H4": 1.09}, "bader_charge_e": -1.38, "bader_charges_e": {"C1": -0.02, "H2": 0.06, "H3": 0.05, "H4": 0.06, "O5": -1.52}, "work_function_eV": {"clean": 4.63, "with_it": 4.38}, "moment_of_the_cell_μB": 0.58, "largest_move_of_a_slab_atom_Å": 0.54, "wavenumbers_cm-1": "277i 43 86 102 206 400 448 460 522 793 1358 1363 3020 3197 3205", "structure_Å": "C1 0.00 0.00 2.52; H2 -0.76 -0.42 3.17; H3 1.03 -0.34 2.60; H4 -0.21 0.92 1.98; O5 -0.49 -1.44 0.86; Si(s) -1.70 -1.71 -0.38; Si(s) 0.86 -2.13 -0.01"}}, "doubts": ["Some of these results are doubtful; see the notes after them."], "notes_on_the_results": {"doubts": ["O* moves distant atoms of the slab by up to 0.49 Å, so its energy may include a change of the face itself.", "The top moves distant atoms of the slab by up to 0.46 Å, so its energy may include a change of the face itself."]}, "run_times": ["a search for a fragment's poses with the learned potential PET-MAD (89 atoms): 262 s on 16 vCPUs (AMD EPYC).", "a search for a step's saddles with the learned potential PET-MAD (89 atoms): 1,329 s on 16 vCPUs (AMD EPYC).", "rev-vdW-DF2 search for a saddle and its ends in our DFT code, with the learned potential PET-MAD choosing the steps, 3 runs (89 atoms): 788 to 1,403 s each on 16 vCPUs (AMD EPYC).", "rev-vdW-DF2 relaxation of a slab in our DFT code (84 atoms): 26 s on 16 vCPUs (AMD EPYC).", "rev-vdW-DF2 single point on a slab in our DFT code, with a search for lower electronic states, 4 runs (84 to 89 atoms): 16 to 393 s each on 16 vCPUs (AMD EPYC).", "r²SCAN+rVV10 single point on a slab in our DFT code, with a search for lower electronic states, 3 runs (84 to 89 atoms): 82 to 482 s each on 16 vCPUs (AMD EPYC).", "optB88-vdW single point on a slab in our DFT code, with a search for lower electronic states, 3 runs (84 to 89 atoms): 29 to 195 s each on 16 vCPUs (AMD EPYC).", "RPBE single point on a slab in our DFT code, with a search for lower electronic states, 3 runs (84 to 89 atoms): 19 to 185 s each on 16 vCPUs (AMD EPYC).", "searches for saddles and their ends with a learned potential, and not DFT (89 atoms): 48 s on one shared H100.", "rev-vdW-DF2 force constants of an adsorbate by finite differences in our DFT code, 2 runs (89 atoms): 403 to 814 s each on 16 vCPUs (AMD EPYC)."]}